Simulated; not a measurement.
{"formula": "Na2CS3", "space_group": "C2/c", "property": "phonon spectrum", "method": {"name": "harmonic phonons by finite displacements in r²SCAN", "program": "The DFT code for the forces and phonopy 4.13 for the dynamical matrices, with our own scripts for the force constants, their interpolation and the sums", "known_error": "In our tests of r²SCAN on insulators without moments, the highest optical frequency at Γ, without any longitudinal shift, was typically 1.3% from the measured one (91 crystals) and the entropy at 298 K 1.2% (62), with nine in ten within about 6 and 4%, but one soft polar mode was 30% too low. Those tests had phonopy's usual interpolation, and not this one, which hasn't been tested against measurement. It's least sure for the softest sound waves, which it can make too stiff or too soft, and so for the displacements, above all in layers, chains or molecules."}, "notes": ["The force constants are from frozen waves at 6 distinct wavevectors, on a superlattice that is at least 11 Å across. 2 further waves were calculated apart, and the interpolation doesn't use them.", "The LO–TO splitting is from Born charges and ε∞ found by perturbation theory with r²SCAN.", "The optical frequencies at Γ are without the shift of the longitudinal modes.", "The sums over the modes are given whether or not the crystal survives to each temperature, and leave out anharmonicity and thermal expansion.", "An instability between the calculated wavevectors could be missed, as could a weak one to a uniform strain.", "The Debye temperature is that of a Debye spectrum with the same mean frequency, and can lie far from the usual one, which rests on the sound waves.", "Wavevectors q are in the reciprocal axes of the conventional cell.", "The remaining notes are on the crystal's structure and ground state.", "The gap in r²SCAN is typically 20 to 30% too narrow, by our tests."], "caution": "Some of these results are doubtful; see the notes after them.", "values": {"has_imaginary_modes": false, "highest_frequency_cm-1": 937, "optical_frequencies_at_gamma_cm-1": [43, 59, 75, 81, 83, 93, 103, 105, 124, 126, 133, 140, 154, 160, 163, 165, 171, 171, 173, 176, 193, 309, 312, 339, 339, 511, 513, 516, 521, 895, 897, 901, 914], "highest_longitudinal_frequency_at_gamma_cm-1": 936, "frequencies_at_zone_boundary_cm-1": {"q = (1, 0, 1/2)": [28, 28, 64, 64, 80, 80, 88, 88, 95, 95, 110, 110, 128, 128, 143, 143, 150, 150, 160, 160, 183, 183, 208, 208, 311, 311, 337, 337, 512, 512, 519, 519, 914, 914, 915, 915], "q = (1/2, 1/2, 0)": [34, 36, 52, 78, 83, 83, 89, 95, 97, 105, 105, 113, 118, 136, 144, 150, 152, 158, 163, 176, 180, 188, 192, 193, 307, 309, 336, 336, 511, 512, 518, 518, 905, 915, 920, 937], "q = (1, 0, 0)": [39, 40, 52, 56, 67, 69, 79, 85, 101, 101, 116, 117, 129, 134, 137, 146, 152, 153, 155, 168, 185, 186, 191, 216, 310, 312, 337, 339, 512, 512, 516, 520, 902, 907, 919, 930], "q = (0, 0, 1/2)": [40, 40, 48, 48, 60, 60, 79, 79, 97, 97, 106, 106, 128, 128, 148, 148, 160, 160, 171, 171, 180, 180, 199, 199, 312, 312, 339, 339, 512, 512, 519, 519, 895, 895, 920, 920], "q = (1/2, 1/2, 1/2)": [42, 44, 54, 65, 77, 80, 83, 94, 96, 98, 119, 123, 130, 133, 137, 138, 157, 162, 168, 172, 178, 186, 191, 194, 307, 309, 336, 337, 511, 512, 517, 520, 903, 918, 920, 937]}, "dispersion_cm-1": {"(ζ, 0, 0)": {"ζ = 0": [0, 0, 0, 43, 73, 75, 81, 83, 93, 103, 118, 124, 129, 133, 140, 154, 159, 163, 165, 171, 172, 173, 193, 200, 310, 312, 339, 339, 511, 513, 516, 521, 895, 897, 914, 928], "ζ = 1/2*": [35, 38, 43, 49, 66, 76, 81, 83, 89, 103, 117, 122, 128, 135, 137, 145, 151, 158, 165, 173, 181, 181, 193, 204, 310, 311, 338, 339, 511, 513, 518, 519, 900, 911, 911, 926], "ζ = 1": [39, 40, 52, 56, 67, 69, 79, 85, 101, 101, 116, 117, 129, 134, 137, 146, 152, 153, 155, 168, 185, 186, 191, 216, 310, 312, 337, 339, 512, 512, 516, 520, 902, 907, 919, 930]}, "(0, ζ, 0)": {"ζ = 0": [0, 0, 0, 43, 59, 75, 83, 84, 93, 103, 105, 124, 126, 133, 140, 154, 159, 163, 170, 171, 173, 177, 193, 203, 309, 312, 339, 339, 511, 513, 516, 521, 895, 901, 914, 936], "ζ = 1/2*": [16, 44, 61, 80, 80, 84, 90, 93, 96, 99, 103, 115, 118, 139, 143, 149, 150, 158, 165, 181, 182, 183, 190, 194, 306, 310, 335, 338, 511, 512, 517, 519, 908, 916, 922, 932], "ζ = 1": [39, 40, 52, 56, 67, 69, 79, 85, 101, 101, 116, 117, 129, 134, 137, 146, 152, 153, 155, 168, 185, 186, 191, 216, 310, 312, 337, 339, 512, 512, 516, 520, 902, 907, 919, 930]}, "(0, 0, ζ)": {"ζ = 0": [0, 0, 0, 43, 69, 75, 81, 83, 93, 103, 105, 124, 126, 133, 140, 154, 159, 163, 165, 171, 173, 176, 193, 208, 311, 312, 339, 339, 511, 513, 516, 521, 895, 897, 914, 924], "ζ = 1/4*": [17, 25, 37, 52, 60, 67, 74, 90, 94, 99, 109, 113, 123, 136, 140, 152, 159, 162, 168, 172, 177, 178, 193, 206, 311, 312, 339, 339, 511, 513, 517, 520, 895, 896, 916, 923], "ζ = 1/2": [40, 40, 48, 48, 60, 60, 79, 79, 97, 97, 106, 106, 128, 128, 148, 148, 160, 160, 171, 171, 180, 180, 199, 199, 312, 312, 339, 339, 512, 512, 519, 519, 895, 895, 920, 920]}}, "density_of_states": {"bin_width_cm-1": 50, "percent_of_modes": [6, 20, 19, 20, 2, 0, 11, 0, 0, 0, 11, 0, 0, 0, 0, 0, 0, 1, 10]}, "mean_frequency_cm-1": 275, "mean_frequency_by_element_cm-1": {"Na": 137, "C": 683, "S": 231}, "debye_temperature_of_the_mean_frequency_K": 527, "widest_gap_cm-1": 372, "branch_groups": [{"branches": 24, "range_cm-1": [0, 225], "kinetic_energy_percent": {"Na": 50, "S": 47}}, {"branches": 2, "range_cm-1": [306, 312], "kinetic_energy_percent": {"S": 94}}, {"branches": 2, "range_cm-1": [335, 340], "kinetic_energy_percent": {"S": 95}}, {"branches": 4, "range_cm-1": [511, 522], "kinetic_energy_percent": {"S": 56, "C": 44}}, {"branches": 4, "range_cm-1": [894, 937], "kinetic_energy_percent": {"C": 83, "S": 17}}], "zero_point_energy_meV_per_atom": 51.1, "vibrational_free_energy_meV_per_atom": {"50 K": 50, "100 K": 46, "200 K": 28, "298 K": 0, "600 K": -122, "1000 K": -341}, "vibrational_entropy_J_per_K_mol_atoms": {"50 K": 4.5, "100 K": 11.7, "200 K": 22.9, "298 K": 30.7, "600 K": 46.3, "1000 K": 58.5}, "isochoric_heat_capacity_J_per_K_mol_atoms": {"50 K": 7.4, "100 K": 13.5, "200 K": 18.4, "298 K": 20.7, "600 K": 23.5, "1000 K": 24.4}, "isochoric_specific_heat_at_298_K_J_per_g_K": 0.807, "mean_on_site_force_constant_N_per_m": {"Na": 29, "C": 389, "S": 177}, "rms_displacement_along_one_axis_at_298_K_Å": null, "rms_displacement_along_one_axis_at_0_K_Å": null, "rms_displacement_by_axis_at_298_K_Å": null}, "structure": {"cell": {"a": 10.006, "b": 6.329, "c": 8.511, "beta": 107.14}, "sites": [["Na", "8f", 0.1293, 0.2013, 0.108], ["C", "4e", 0, 0.5886, 0.25], ["S", "4e", 0, 0.8607, 0.25], ["S", "8f", 0.132, 0.4512, 0.3873]], "relaxed_in": "r²SCAN", "starting_structure": "a calculated one from the Materials Project"}, "ground_state": {"method": "r²SCAN", "program": "dft", "energy_above_hull_meV_per_atom": 98, "magnetic_order": "none"}, "notes_on_the_results": {"notes": ["For the interpolation, each force constant, apart from the dipoles' part, which is summed by Ewald's method, is shared among its pair's periodic images, with weights that fall as the seventh power of their distance, and the shares are then adjusted to meet Born and Huang's conditions of rotational invariance and zero stress. That leaves the modes at the superlattice's own wavevectors as they were calculated.", "Calculated apart, the lowest mode is 8 cm⁻¹ at q = (0, 2/5, 0), where the interpolation gives 11, and 11 cm⁻¹ at q = (1/8, 1/8, 0), where the interpolation gives 11.", "No mode is imaginary at the wavevectors that were calculated. Between them the interpolation dips to 5i cm⁻¹ in a few modes, which is probably its own error.", "The zone's boundary is listed only where a wave doubles the cell. The softest mode there has 62% of its kinetic energy on S and 35% on Na. S moves furthest.", "The displacements are unsettled and may be far off, and the sums at 50 to 200 K are less sure than the rest, since they rest on the longest waves, which the interpolation makes too soft.", "The dispersion's lines are in the reciprocal axes of the conventional cell, and run from Γ up to the wave that doubles the primitive cell. A point with * is interpolated, which is least sure for the lowest branches, and can make a real mode imaginary, or an imaginary one real. At ζ = 0 the longitudinal modes have their shift for that direction. Here the interpolation may well make the lowest modes too soft."]}, "run_times": {"this_property": ["r²SCAN single point, 2 runs (12 atoms): 16 s (128 k-points) and 16 s (90 k-points) on 4 vCPUs (AMD EPYC).", "r²SCAN single point, 113 runs: from 7 s (12 atoms, 128 k-points) to 89 s (96 atoms, 20 k-points) on 16 vCPUs, summing to 46 min.", "r²SCAN DFPT permittivity and Born charges with their ground state (12 atoms, 72 k-points, further k-points of its own for the field's response): 12 s on 16 vCPUs (AMD EPYC).", "phonopy, phonon spectrum and thermal properties from given force constants (12 atoms): 4 s on 4 vCPUs (AMD EPYC).", "phonopy, phonon spectrum and thermal properties from given force constants (12 atoms): 28 s on 1 vCPU (Intel Xeon).", "phonopy, phonon density of states from given force constants (12 atoms): 9 s on 1 vCPU (Intel Xeon).", "phonopy, phonon dispersion from given force constants (12 atoms): 1 s on 1 vCPU (Intel Xeon).", "Together these used 12 vCPU-hours."]}}